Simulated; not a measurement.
{"formula": "C19H17BrO2", "space_group": "P-1", "property": "orbital make-up of the electronic states", "method": {"name": "r²SCAN+rVV10, with Löwdin's projections of the states", "program": "our DFT code", "known_error": "In our tests on 61 crystals, our DFT code and VASP agreed within 0.05 eV on a centre and 1 point on a share nine times in ten, but another choice of orbitals often changes a share by 10 to 60% of itself, and typically moves a centre by 0.1 eV, or by 0.3 for an early metal's d and 0.7 for a metal's p."}, "notes": ["Our DFT code projects the states on free atoms' orbitals, made orthogonal by Löwdin's method, and our own script averages over energy, so counts and shares are approximate.", "A shell's centre is the mean energy of the middle 80% of its filled states, over all its element's atoms, and its marks are the means around their 10% and 90% points. Its count includes its share of the bonds, so a formally empty shell has one too.", "What a shell has below the lowest energy that is counted, as in the 2s bands of N, O and F, is left out, so its count can be short.", "Energies are from the valence-band top, and states are counted down to −12 eV. A shell may have gaps between its marks, so its centre is a mean and needn't be a level. Weight in a distant band can pull a mark far out, and the centre too.", "The shares of the highest filled and the lowest empty state are means over any states that are degenerate with them. Those within 0.3 eV can differ, since a flatter band nearby can outweigh that state.", "The rest of the states lies in shells that aren't named, such as most elements' outer s, or in no orbital, as between the atoms.", "These states are calculated without spin–orbit coupling, which would split Br 4p.", "The remaining notes are on the crystal's structure and ground state.", "In a crystal of molecules, the gap in r²SCAN+rVV10 was typically 35 to 45% narrower than by G₀W₀ in our tests."], "values": {"filled_shells": {"C 2p": {"electrons_per_atom": 2.8, "centre_eV": -4.33, "lower_mark_eV": -8.9, "upper_mark_eV": -0.7}, "H 1s": {"electrons_per_atom": 0.7, "centre_eV": -5.13, "lower_mark_eV": -9.5, "upper_mark_eV": -2.3}, "O 2p": {"electrons_per_atom": 4.4, "centre_eV": -3.7, "lower_mark_eV": -7.7, "upper_mark_eV": -1.0}, "Br 4p": {"electrons_per_atom": 5.0, "centre_eV": -2.13, "lower_mark_eV": -5.3, "upper_mark_eV": -0.6}}, "shares_within_0.3_eV_of_the_valence_band_top_percent": {"C 2p": 83, "Br 4p": 8, "H 1s": 5, "O 2p": 2, "the rest": 1}, "shares_within_0.3_eV_of_the_conduction_band_bottom_percent": {"C 2p": 77, "O 2p": 16, "Br 4p": 2, "H 1s": 1, "the rest": 4}, "shares_of_the_highest_filled_state_percent": {"C 2p": 83, "Br 4p": 10, "H 1s": 5, "O 2p": 1, "the rest": 1}, "shares_of_the_lowest_empty_state_percent": {"C 2p": 75, "O 2p": 18, "Br 4p": 2, "H 1s": 1, "the rest": 4}}, "structure": {"cell": {"a": 8.348, "b": 8.914, "c": 10.522, "alpha": 88.07, "beta": 82.18, "gamma": 79.03}, "sites": [["C", "2i", 0.0102, 0.0064, 0.2071], ["C", "2i", 0.0515, 0.1728, 0.6296], ["C", "2i", 0.0831, 0.8544, 0.2672], ["C", "2i", 0.0855, 0.3076, 0.5724], ["C", "2i", 0.0918, 0.9048, 0.6756], ["C", "2i", 0.1357, 0.0882, 0.1313], ["C", "2i", 0.1509, 0.0324, 0.5945], ["C", "2i", 0.2078, 0.5127, 0.9868], ["C", "2i", 0.2214, 0.3001, 0.4779], ["C", "2i", 0.2267, 0.7781, 0.7063], ["C", "2i", 0.2441, 0.6166, 0.199], ["C", "2i", 0.2516, 0.4001, 0.8941], ["C", "2i", 0.2851, 0.4997, 0.0974], ["C", "2i", 0.2841, 0.0241, 0.4992], ["C", "2i", 0.2814, 0.6538, 0.635], ["C", "2i", 0.3185, 0.1595, 0.4412], ["C", "2i", 0.3746, 0.2759, 0.9129], ["C", "2i", 0.4078, 0.3733, 0.1141], ["C", "2i", 0.4541, 0.2609, 0.0216], ["H", "2i", 0.01, 0.4173, 0.6013], ["H", "2i", 0.0079, 0.8566, 0.6237], ["H", "2i", 0.0773, 0.0188, 0.8547], ["H", "2i", 0.0765, 0.1941, 0.0884], ["H", "2i", 0.1134, 0.6111, 0.9732], ["H", "2i", 0.1945, 0.8635, 0.3083], ["H", "2i", 0.2085, 0.0172, 0.0534], ["H", "2i", 0.192, 0.4088, 0.8082], ["H", "2i", 0.2202, 0.1171, 0.1931], ["H", "2i", 0.2531, 0.4038, 0.4331], ["H", "2i", 0.2263, 0.6371, 0.5501], ["H", "2i", 0.2848, 0.7954, 0.7901], ["H", "2i", 0.3623, 0.9148, 0.4731], ["H", "2i", 0.3838, 0.5661, 0.6565], ["H", "2i", 0.4247, 0.1563, 0.3687], ["H", "2i", 0.4666, 0.3653, 0.2003], ["H", "2i", 0.4513, 0.8379, 0.9659], ["O", "2i", 0.1286, 0.7361, 0.1713], ["O", "2i", 0.3072, 0.6062, 0.2971], ["Br", "2i", 0.4335, 0.1215, 0.787]], "relaxed_in": "r²SCAN+rVV10", "starting_structure": "a measured one from the Crystallography Open Database"}, "ground_state": {"method": "r²SCAN+rVV10", "program": "our DFT code", "energy_above_hull_meV_per_atom": 188, "magnetic_order": "none"}, "notes_on_the_results": {"notes": ["The remaining notes are on the crystal's structure and ground state.", "Its volume ends 7% smaller than in the measured structure from which it began. The calculation leaves out thermal and zero-point expansion."]}, "run_times": {"this_property": ["Our DFT code, r²SCAN+rVV10 single point with density of states (78 atoms, 3×3×3 k-mesh, 294-point k-mesh for the density of states): 5.3 min on 16 vCPUs (Intel Xeon)."]}}